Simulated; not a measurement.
{"formula": "La3Bi2Te", "space_group": "Immm", "property": "Bader charges", "method": {"name": "r²SCAN+rVV10, with Bader's analysis of the density", "program": "our DFT code", "known_error": "In our tests on over 100 crystals, our DFT code's and VASP's mean charges of an element differed by 0.01 e in the median, and by about 0.3 e at most, in perchlorates, where our DFT code's match a calculation with all the electrons."}, "notes": ["A Bader charge is not an oxidation state: in a salt it's usually smaller, and in an alloy it also counts how the atoms share the space.", "Our own script averages the atoms' charges, and gives any maximum of the density on a bond between two like atoms of a non-metal or metalloid to those atoms.", "Electrons between the atoms, as in an electride, count as an atom's unless the density has a maximum there.", "The values leave out spin–orbit coupling."], "structure": {"cell": {"a": 4.651, "b": 6.571, "c": 13.93}, "sites": [["La", "2a", 0, 0, 0], ["La", "4i", 0, 0, 0.3317], ["Bi", "4j", 0.5, 0, 0.1663], ["Te", "2d", 0.5, 0, 0.5]], "relaxed_in": "r²SCAN+rVV10", "starting_structure": "a calculated one from the Open Quantum Materials Database"}, "values": {"mean_charges_e": {"La": 1.54, "Bi": -1.61, "Te": -1.4}, "mean_basin_volumes_Å3": {"La": 25.1, "Bi": 46.7, "Te": 44.2}}, "ground_state": {"method": "r²SCAN+rVV10", "program": "our DFT code", "energy_above_hull_meV_per_atom": 0, "magnetic_order": "none"}, "run_times": {"this_property": ["Our DFT code, r²SCAN+rVV10 single point with Bader charges (6 atoms, 432 k-points): 35 s on 4 vCPUs (AMD EPYC)."]}}